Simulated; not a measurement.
{"series": "Responses to fields and strains: AlN with n Ca on cation sites and n Hf on cation sites, in a cell of 48 formula units, as a film at -3% strain", "what_changes": "the number n", "about": "These values are gathered from the members' own records, and the series may have further members that aren't given here. A pair of members is compared in the methods that have both. The methods disagree on it if two put it in opposite orders, each by more than any stated margin, and it's otherwise too close to tell if one is within that margin. Signs are counted likewise. A percentage is null where the mean size is within the margin. Agreement between methods doesn't show that they're right.", "quantities": [{"quantity": "the wurtzite phase's static permittivity along c", "methods_and_checks": ["DFT, for one domain at 0 K, from structures that the learned potential PET-MAD proposed. Each functional has its own relaxations. Against measurements, the static permittivity of stress-free cells in r²SCAN+rVV10 had errors of −35 to +15% (9 values) in AlN and its alloys."], "members": [{"member": "n = 0 (Al48N48)", "r²SCAN+rVV10": 8.66, "r²SCAN": 8.69, "PBEsol": 9.24, "LDA": 9.0}, {"member": "n = 4 (Al40Ca4Hf4N48)", "r²SCAN+rVV10": 10.28, "r²SCAN": 10.33, "PBEsol": 10.98, "LDA": 10.73}, {"member": "n = 8 (Al32Ca8Hf8N48)", "r²SCAN+rVV10": 11.28, "r²SCAN": 11.38, "PBEsol": 11.96, "LDA": 11.68}], "agreement": {"margin": 0.05, "all methods": {"on_each_member's_sign": {"agree": 3, "disagree": 0}, "on_each_pair's_order": {"agree": 3, "disagree": 0}}, "r²SCAN against r²SCAN+rVV10": {"on_each_member's_sign": {"agree": 3, "disagree": 0}, "on_each_pair's_order": {"agree": 3, "disagree": 0}, "mean_difference": 0.06, "mean_absolute_difference_as_percent_of_the_mean_size": 0.6, "mean_absolute_difference_in_changes_between_members_as_percent_of_their_mean_size": 2.7}, "PBEsol against r²SCAN+rVV10": {"on_each_member's_sign": {"agree": 3, "disagree": 0}, "on_each_pair's_order": {"agree": 3, "disagree": 0}, "mean_difference": 0.653, "mean_absolute_difference_as_percent_of_the_mean_size": 6.5, "mean_absolute_difference_in_changes_between_members_as_percent_of_their_mean_size": 4.6}, "LDA against r²SCAN+rVV10": {"on_each_member's_sign": {"agree": 3, "disagree": 0}, "on_each_pair's_order": {"agree": 3, "disagree": 0}, "mean_difference": 0.397, "mean_absolute_difference_as_percent_of_the_mean_size": 3.9, "mean_absolute_difference_in_changes_between_members_as_percent_of_their_mean_size": 4.2}}}, {"quantity": "the wurtzite phase's e33, in C/m²", "methods_and_checks": ["DFT, for one domain at 0 K, from structures that the learned potential PET-MAD proposed. Each functional has its own relaxations. Against measurements, the constants e of stress-free cells in r²SCAN+rVV10 had errors of −13 to +24% (14 values) in AlN and its alloys."], "members": [{"member": "n = 0 (Al48N48)", "r²SCAN+rVV10": 1.03, "r²SCAN": 0.98, "PBEsol": 1.08, "LDA": 1.14}, {"member": "n = 4 (Al40Ca4Hf4N48)", "r²SCAN+rVV10": 1.06, "r²SCAN": 1.01, "PBEsol": 1.12, "LDA": 1.18}, {"member": "n = 8 (Al32Ca8Hf8N48)", "r²SCAN+rVV10": 1.05, "r²SCAN": 0.97, "PBEsol": 1.1, "LDA": 1.19}], "agreement": {"margin": 0.015, "all methods": {"on_each_member's_sign": {"agree": 3, "disagree": 0}, "on_each_pair's_order": {"agree": 1, "disagree": 0, "too_close_to_tell": 2}}, "r²SCAN against r²SCAN+rVV10": {"on_each_member's_sign": {"agree": 3, "disagree": 0}, "on_each_pair's_order": {"agree": 1, "disagree": 0, "too_close_to_tell": 2}, "mean_difference": -0.06, "mean_absolute_difference_as_percent_of_the_mean_size": 5.7, "mean_absolute_difference_in_changes_between_members_as_percent_of_their_mean_size": 100.0}, "PBEsol against r²SCAN+rVV10": {"on_each_member's_sign": {"agree": 3, "disagree": 0}, "on_each_pair's_order": {"agree": 2, "disagree": 0, "too_close_to_tell": 1}, "mean_difference": 0.0533, "mean_absolute_difference_as_percent_of_the_mean_size": 5.1, "mean_absolute_difference_in_changes_between_members_as_percent_of_their_mean_size": 33.3}, "LDA against r²SCAN+rVV10": {"on_each_member's_sign": {"agree": 3, "disagree": 0}, "on_each_pair's_order": {"agree": 2, "disagree": 0, "too_close_to_tell": 1}, "mean_difference": 0.123, "mean_absolute_difference_as_percent_of_the_mean_size": 11.8, "mean_absolute_difference_in_changes_between_members_as_percent_of_their_mean_size": 100.0}}}, {"quantity": "the wurtzite phase's d33 with its plane clamped, in pm/V", "methods_and_checks": ["DFT, for one domain at 0 K, from structures that the learned potential PET-MAD proposed. Each functional has its own relaxations. Against measurements, the constants d of stress-free cells in r²SCAN+rVV10 had errors of −22 to +28% (9 values) in AlN and its alloys."], "members": [{"member": "n = 0 (Al48N48)", "r²SCAN+rVV10": 2.17, "r²SCAN": 2.08, "PBEsol": 2.45, "LDA": 2.47}, {"member": "n = 4 (Al40Ca4Hf4N48)", "r²SCAN+rVV10": 2.9, "r²SCAN": 2.78, "PBEsol": 3.29, "LDA": 3.33}, {"member": "n = 8 (Al32Ca8Hf8N48)", "r²SCAN+rVV10": 3.65, "r²SCAN": 3.37, "PBEsol": 4.04, "LDA": 4.21}], "agreement": {"margin": 0.05, "all methods": {"on_each_member's_sign": {"agree": 3, "disagree": 0}, "on_each_pair's_order": {"agree": 3, "disagree": 0}}, "r²SCAN against r²SCAN+rVV10": {"on_each_member's_sign": {"agree": 3, "disagree": 0}, "on_each_pair's_order": {"agree": 3, "disagree": 0}, "mean_difference": -0.163, "mean_absolute_difference_as_percent_of_the_mean_size": 5.6, "mean_absolute_difference_in_changes_between_members_as_percent_of_their_mean_size": 12.8}, "PBEsol against r²SCAN+rVV10": {"on_each_member's_sign": {"agree": 3, "disagree": 0}, "on_each_pair's_order": {"agree": 3, "disagree": 0}, "mean_difference": 0.353, "mean_absolute_difference_as_percent_of_the_mean_size": 12.2, "mean_absolute_difference_in_changes_between_members_as_percent_of_their_mean_size": 7.4}, "LDA against r²SCAN+rVV10": {"on_each_member's_sign": {"agree": 3, "disagree": 0}, "on_each_pair's_order": {"agree": 3, "disagree": 0}, "mean_difference": 0.43, "mean_absolute_difference_as_percent_of_the_mean_size": 14.8, "mean_absolute_difference_in_changes_between_members_as_percent_of_their_mean_size": 17.6}}}, {"quantity": "the wurtzite phase's thickness coupling kt², in %", "methods_and_checks": ["DFT, for one domain at 0 K, from structures that the learned potential PET-MAD proposed. Each functional has its own relaxations. Against measurements, the coupling of stress-free cells in r²SCAN+rVV10 had errors of −4 to +94% (7 values) in AlN and its alloys."], "members": [{"member": "n = 0 (Al48N48)", "r²SCAN+rVV10": 2.8, "r²SCAN": 2.6, "PBEsol": 3.1, "LDA": 3.4}, {"member": "n = 4 (Al40Ca4Hf4N48)", "r²SCAN+rVV10": 3.3, "r²SCAN": 3.0, "PBEsol": 3.6, "LDA": 4.0}, {"member": "n = 8 (Al32Ca8Hf8N48)", "r²SCAN+rVV10": 3.7, "r²SCAN": 3.1, "PBEsol": 4.0, "LDA": 4.6}], "agreement": {"margin": 0.15, "all methods": {"on_each_member's_sign": {"agree": 3, "disagree": 0}, "on_each_pair's_order": {"agree": 2, "disagree": 0, "too_close_to_tell": 1}}, "r²SCAN against r²SCAN+rVV10": {"on_each_member's_sign": {"agree": 3, "disagree": 0}, "on_each_pair's_order": {"agree": 2, "disagree": 0, "too_close_to_tell": 1}, "mean_difference": -0.367, "mean_absolute_difference_as_percent_of_the_mean_size": 11.2, "mean_absolute_difference_in_changes_between_members_as_percent_of_their_mean_size": 44.4}, "PBEsol against r²SCAN+rVV10": {"on_each_member's_sign": {"agree": 3, "disagree": 0}, "on_each_pair's_order": {"agree": 3, "disagree": 0}, "mean_difference": 0.3, "mean_absolute_difference_as_percent_of_the_mean_size": 9.2, "mean_absolute_difference_in_changes_between_members_as_percent_of_their_mean_size": 0.0}, "LDA against r²SCAN+rVV10": {"on_each_member's_sign": {"agree": 3, "disagree": 0}, "on_each_pair's_order": {"agree": 3, "disagree": 0}, "mean_difference": 0.733, "mean_absolute_difference_as_percent_of_the_mean_size": 22.4, "mean_absolute_difference_in_changes_between_members_as_percent_of_their_mean_size": 33.3}}}, {"quantity": "the wurtzite phase's C33, in GPa", "methods_and_checks": ["DFT, for one domain at 0 K, from structures that the learned potential PET-MAD proposed. Each functional has its own relaxations. Against measurements, the stiffness of stress-free cells in r²SCAN+rVV10 had errors of −16 to +14% (19 values) in AlN and its alloys."], "members": [{"member": "n = 0 (Al48N48)", "r²SCAN+rVV10": 475.0, "r²SCAN": 473.0, "PBEsol": 441.0, "LDA": 463.0}, {"member": "n = 4 (Al40Ca4Hf4N48)", "r²SCAN+rVV10": 364.0, "r²SCAN": 363.0, "PBEsol": 339.0, "LDA": 354.0}, {"member": "n = 8 (Al32Ca8Hf8N48)", "r²SCAN+rVV10": 289.0, "r²SCAN": 288.0, "PBEsol": 271.0, "LDA": 283.0}], "agreement": {"margin": 1.5, "all methods": {"on_each_member's_sign": {"agree": 3, "disagree": 0}, "on_each_pair's_order": {"agree": 3, "disagree": 0}}, "r²SCAN against r²SCAN+rVV10": {"on_each_member's_sign": {"agree": 3, "disagree": 0}, "on_each_pair's_order": {"agree": 3, "disagree": 0}, "mean_difference": -1.33, "mean_absolute_difference_as_percent_of_the_mean_size": 0.4, "mean_absolute_difference_in_changes_between_members_as_percent_of_their_mean_size": 0.5}, "PBEsol against r²SCAN+rVV10": {"on_each_member's_sign": {"agree": 3, "disagree": 0}, "on_each_pair's_order": {"agree": 3, "disagree": 0}, "mean_difference": -25.7, "mean_absolute_difference_as_percent_of_the_mean_size": 6.8, "mean_absolute_difference_in_changes_between_members_as_percent_of_their_mean_size": 8.6}, "LDA against r²SCAN+rVV10": {"on_each_member's_sign": {"agree": 3, "disagree": 0}, "on_each_pair's_order": {"agree": 3, "disagree": 0}, "mean_difference": -9.33, "mean_absolute_difference_as_percent_of_the_mean_size": 2.5, "mean_absolute_difference_in_changes_between_members_as_percent_of_their_mean_size": 3.2}}}]}